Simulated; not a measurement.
{"formula": "Sn2OF5", "space_group": "C2/m", "property": "quasiparticle band gap", "method": {"name": "G₀W₀ from r²SCAN, without phonons or spin–orbit coupling, but for the values that name the coupling", "program": "dft", "known_error": "In our tests on 25 oxides such as SnO₂, CaO and LaAlO₃, G₀W₀ from r²SCAN missed 12 measured band gaps by 0.4 eV on average, either way, and lay 0.3 above 13 edges of absorption."}, "notes": ["For the gap with spin–orbit coupling, each band edge is moved as the coupling moves it in r²SCAN.", "Excitons absorb light below this gap: by some tens of meV in a covalent semiconductor, by up to several tenths of an eV in an oxide, and by 1 to 4 eV where molecular ions or separate groups, such as NO₂⁻ or VO₄³⁻, hold them.", "The DFT code gives the quasiparticle levels, and our own scripts extrapolate them in plane waves and k-points and interpolate them onto a denser mesh of k-points.", "Coordinates of k are in the reciprocal axes of the conventional cell."], "structure": {"cell": {"a": 9.185, "b": 6.685, "c": 8.33, "beta": 116.46}, "sites": [["Sn", "2a", 0, 0, 0], ["Sn", "2c", 0, 0, 0.5], ["Sn", "4i", 0.4718, 0, 0.1759], ["O", "4g", 0, 0.3053, 0], ["F", "4i", 0.1038, 0, 0.2609], ["F", "4i", 0.2225, 0, -0.0014], ["F", "4i", 0.2995, 0, 0.6473], ["F", "8j", 0.087, 0.2908, 0.7001]], "relaxed_in": "r²SCAN", "starting_structure": "a measured one from the Crystallography Open Database"}, "values": {"band_gap_eV": 4.85, "gap_type": "indirect", "valence_top_at": "near k = (0.01, 0.6, 0.48)", "conduction_bottom_at": "zone-boundary point k = (0, 0, 0.5)", "least_direct_gap_eV": 5.42, "least_direct_gap_at": "zone-boundary point k = (0, 0, 0.5)", "numerical_error_eV": 0.1, "quasiparticle_weight_at_valence_top": 0.8, "quasiparticle_weight_at_conduction_bottom": 0.84, "gap_between_the_same_states_in_r²SCAN_eV": 2.54, "gap_between_the_same_states_with_bare_exchange_eV": 9.9, "band_gap_with_spin_orbit_eV": 4.84, "least_direct_gap_with_spin_orbit_eV": 5.42}, "ground_state": {"method": "r²SCAN", "program": "dft", "energy_above_hull_meV_per_atom": 0, "band_gap_eV": 2.54, "band_gap_with_spin_orbit_eV": 2.54, "magnetic_order": "none"}, "notes_on_the_results": {"notes": ["On 32 k-points, with the screening and the empty bands cut off at 100 eV, G₀W₀'s gap is an unconverged 4.80 eV. Extrapolating the mesh, from 15 and 32 points, changes that by −0.01 eV. Extrapolating the basis, by runs with harder PAW files and cutoffs of up to 260 eV on a coarser mesh, and by a remainder that is fitted to higher cutoffs in small cells, changes it by +0.06 eV. An edge lies between the mesh's points, where the correction is interpolated. The numerical error is about ±0.10 eV, mostly from carrying the basis's effect from the coarser mesh to the edge states.", "Spin–orbit coupling changes r²SCAN's gap by under 0.02 eV."]}, "run_times": {"this_property": ["G₀W₀@r²SCAN quasiparticle energies with their ground state, 4 runs (16 atoms): from 11 s (3 k-points, 589 bands, 100 eV screening cutoff) to 29 s (3 k-points, 1,187 bands, 165 eV screening cutoff) on 4 vCPUs, summing to 82 s.", "G₀W₀@r²SCAN quasiparticle energies with their ground state, 2 runs (16 atoms): 16 s (32 k-points, 589 bands, 100 eV screening cutoff) and 28 s (3 k-points, 2,264 bands, 260 eV screening cutoff) on 16 vCPUs (AMD EPYC).", "r²SCAN single point with band energies, 2 runs (16 atoms, 48 k-points): 11 s (bands at 2 k-points) and 14 s (bands at 13 k-points) on 4 vCPUs.", "r²SCAN+SOC single point with band energies (16 atoms, 48 k-points, with a search for the band edges over many further k-points): 8 s on 16 vCPUs (AMD EPYC).", "Together these used 21 vCPU-minutes."]}}